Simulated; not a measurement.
{"formula": "Hg3GeO2F6", "space_group": "P-3m1", "property": "electric field gradients and quadrupole couplings", "method": {"name": "r²SCAN+rVV10", "program": "dft", "known_error": "These runs use's own PAW data, which differ from the ground state's."}, "notes": ["The gradients are for atoms at rest. Vzz is the tensor's principal value of largest size. A coupling is the size of eQVzz/h, for the isotope's tabulated quadrupole moment Q (Stone, IAEA, INDC(NDS)-0833, 2021).", "Spin–orbit coupling is left out, which can move the gradients at and beside Hg. In our tests it moved some heavy elements' by next to nothing, and Bi's in Bi₂Se₃ by over half.", "We haven't compared a gradient at Hg with measurement, so the known error doesn't cover it.", "The remaining notes are on the crystal's structure and ground state.", "The gap of a halide in r²SCAN+rVV10 is typically 25 to 35% too narrow, by our tests."], "structure": {"cell": {"a": 6.804, "c": 4.783}, "sites": [["Hg", "3e", 0.5, 0, 0], ["Ge", "1b", 0, 0, 0.5], ["O", "2d", "1/3", "2/3", 0.1221], ["F", "6i", 0.1261, 0.8739, 0.7138]], "relaxed_in": "r²SCAN+rVV10", "starting_structure": "a calculated one, made by putting other elements into a structure from the Materials Project or the Crystallography Open Database and relaxing it with the learned potential PET-OMat"}, "values": {"sites": {"Hg": {"Vzz_1e21_V_per_m2": -50.8, "asymmetry": 0.2, "Vzz_axis": "towards a neighbouring O", "isotope": "201Hg", "quadrupole_coupling_size_MHz": 475, "highest_NQR_line_MHz": 239}, "Ge": {"Vzz_1e21_V_per_m2": 0.64, "asymmetry": 0.0, "isotope": "73Ge", "quadrupole_coupling_size_MHz": 3.02, "highest_NQR_line_MHz": 0.503}, "O": {"Vzz_1e21_V_per_m2": -10.7, "asymmetry": 0.0, "isotope": "17O", "quadrupole_coupling_size_MHz": 6.63, "highest_NQR_line_MHz": 1.99}, "F": {"Vzz_1e21_V_per_m2": 13.9, "asymmetry": 0.2}}}, "ground_state": {"method": "r²SCAN+rVV10", "program": "dft", "energy_above_hull_meV_per_atom": 0, "magnetic_order": "none"}, "run_times": {"this_property": ["r²SCAN+rVV10 single point with electric field gradients (12 atoms, 243 k-points): 16 s on 4 vCPUs (Intel Xeon)."]}}